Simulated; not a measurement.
{"formula": "HfAuGe2", "space_group": "P4/nmm", "property": "optical response and colour of a metal", "method": {"name": "r²SCAN", "program": "dft", "known_error": "In our tests on 21 metals, its reflectance near 633 nm missed the measured one by 4 percentage points in the median, but by 19 to 28 in copper, TiN and AuAl₂, and in an earlier test by 38 in VN."}, "notes": ["The spectrum is that of independent particles, without local fields or spin–orbit coupling. The free electrons' damping isn't calculated, but taken as 0.1 eV. The transitions between bands are smeared by 0.1 eV, and their lifetimes, which would smooth peaks and dips, are left out.", "A reflectance is a flat surface's at normal incidence, and the colour is that of its mirror reflection in daylight. They and ε are means over polarisations. The film is free-standing and has that mean ε, and the sunlight is AM1.5G. The sphere is far smaller than the wavelength, and a value for a range is a mean over photon energy.", "r²SCAN puts the filled d bands of Au too high, so any transitions from them begin too low, in a true metal by some tenths of an eV.", "The lowest plasmon is taken as the first energy at which ε₁ rises through zero with an ε₂ under 2, or under 5 if that zero is sharp. The strongest peak of energy loss can lie far higher. Over 8 eV ε₁ often grazes zero, so the plasmon can be many eV wide, and another zero could have counted. Its energy hasn't been tested against measurement."], "values": {"unscreened_plasma_energy_of_free_electrons_eV": 4.86, "least_unscreened_plasma_energy_over_polarisations_eV": 4.39, "polarisation_of_plasmon_and_onset": "across c", "lowest_plasmon_eV": 15.08, "interband_onset_eV": null, "reflectance_percent": {"450 nm": 58, "550 nm": 56, "633 nm": 60, "650 nm": 61}, "permittivity_at_633_nm": {"ε1": -4.4, "ε2": 24}, "interband_ε2": {"0.5 eV": 54, "0.75 eV": 57, "1 eV": 52, "1.25 eV": 38, "1.5 eV": 29, "2 eV": 23, "3 eV": 17, "5 eV": 9.5}, "plasmonic_quality_−ε1/ε2_at_633_nm": 0.18, "colour_CIELAB": {"L*": 80, "a*": 2, "b*": -1, "C*": 2}, "sunlight_absorbed_by_an_opaque_piece_percent": 37, "daylight_through_a_10_nm_film_percent": 19, "width_of_hyperbolic_range_eV": 0.0, "absorption_of_a_small_sphere_in_water_um2_per_um3": {"400 to 700 nm": 12, "700 to 1350 nm": 4.0}, "mean_interband_ε2_from_800_to_2500_nm": 46}, "structure": {"origin_choice": 2, "cell": {"a": 3.897, "c": 9.391}, "sites": [["Hf", "2c", 0.25, 0.25, 0.2726], ["Au", "2a", 0.75, 0.25, 0], ["Ge", "2b", 0.75, 0.25, 0.5], ["Ge", "2c", 0.25, 0.25, 0.7908]], "relaxed_in": "r²SCAN", "starting_structure": "a guess, made by putting other elements into another crystal's structure, and relaxing or resizing it with learned potentials"}, "ground_state": {"method": "r²SCAN", "program": "dft", "energy_above_hull_meV_per_atom": 92, "magnetic_order": "none"}, "notes_on_the_results": {"notes": ["The free electrons' plasma energy is 4.86 eV (5.1 across c and 4.4 along c). The plasmon is given for light polarised across c, where the crystal conducts best. That polarisation's ε₁ first rises through zero at 2.12 eV, but with an ε₂ of 22 that is too damped to count as a plasmon. The lowest zero that is sharp, or has little loss, is the plasmon at 15.08 eV.", "For light polarised across c, the ε₂ of the transitions between bands is already over 1 at 0.3 eV, the lowest energy that is looked at, so no onset is given. A clear window, in which it stays under 1 just above the plasmon, is looked for only where the plasmon lies under 5 eV.", "At 633 nm, depending on the polarisation, it reflects 59% across c and 62% along c, a contrast of 3 points.", "The absorption of a small sphere of it in water has no strong, clear peak between 0.5 and 5 eV, but rises to 55 μm² per μm³ by 5 eV. The sphere's plasmon needs ε₁ near −3.5 and a small ε₂.", "From 0.62 eV to 1.02 eV, ε₁ is negative for one polarisation and positive for another, and that is the widest of several such stretches. But to count as hyperbolic it has to be larger in size than ε₂ in both, and no such range is 0.05 eV wide. Within that stretch it comes nearest at 0.72 eV, where ε is −22 + 70i across c and 18 + 50i along c."]}, "run_times": {"this_property": ["r²SCAN single point with independent-particle optics (8 atoms, 384 k-points, 192-point k-mesh for the optics, 127 bands, k·p interpolation between the k-points): 61 s on 4 vCPUs (AMD EPYC)."]}}